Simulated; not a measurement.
{"step": "Ru(EtCp)2* → Ru(cyclo[C(CHCH3)CHCHCHCH])(EtCp)* + H*", "covered_by": "CO*, 12 in the cell, or 7.5 a nm²", "abbreviations": {"EtCp": "ethylcyclopentadienyl, C7H9"}, "face": "Ru(0001)", "about": "Part of a network of reactions for the thermal atomic layer deposition of Ru on itself. The slab was cut from the crystal at rev-vdW-DF2's lattice (a = 2.711, c = 4.276 Å), and is 6.4 Å thick, with its lowest 50% of atoms held. In rev-vdW-DF2's tests of this slab with Cl, CO and an adatom, a finer k-mesh than the energies' moved an energy of adsorption by up to 0.01 eV (0.5%), a wider cell (where the site was the same) by 0.01 eV (0.6%), and more held layers by 0.07 eV (3.3%), where the percentages are of those energies' mean size.", "method": "Plane-wave PAW DFT in our DFT code. rev-vdW-DF2 made the structures and vibrations, from starts that learned potentials proposed, and r²SCAN+rVV10, optB88-vdW and RPBE are single points on those structures. optB88-vdW is close kin to rev-vdW-DF2, so their agreement shows little. RPBE has no dispersion, so it binds large fragments too weakly, to the slab and to each other. A star marks what is adsorbed. Energies are electronic, with no zero-point energy unless they say so. PET-MAD ran with D3 dispersion. The slab is Ru100, with its lowest 50 atoms held, in a cell of 1.59 nm² by 27.5 Å, with a dipole correction. Its k-mesh is 2×2 shifted for structures and 3×3 shifted for energies, which are extrapolated from a Gaussian smearing of 0.2 eV. Each energy had a search for lower electronic states. rev-vdW-DF2's also tested for a magnet, and the other methods have spin only where it found one. In a bond or a structure the slab's atoms are marked (s) and the layer's (l), and z is from the slab's highest atom under the layer alone. Atoms count as bonded within 1.22 times the sum of their covalent radii plus 0.1 Å, and hollows of different stacking aren't told apart. Wavenumbers are with the slab held still, so by the reduced mass the stretch of a bond to one of its atoms is too low, by up to about half where that atom is much the lighter. The layer is held still too, so the stretch of a heavy atom's bond to one of its light atoms can be several times too low. The layer's copies are spectators, and whatever the equation names is added to them. Every structure has that same count, which stay whole on the slab but are arranged anew, and its energy is taken against the layer alone, as its own search arranged it, which needn't be the lowest way. What is added can squeeze the spectators into the rest of a small cell, which can cost more than on a wide face at this coverage. Only a metal atom that is added, bare or in a complex, may bond to spectators, and not if one of its ligands is their like. Any other bond to one counts as another species, and so as another step. Whether such a layer would form, or last at a process's temperature, isn't tested here. Each reactant and product is at its lowest found, in a cell of its own with the whole layer. But Ru(EtCp)2* was sought by landing the free molecule, so a lower form may lie behind a barrier. A path may pass through such a form, and the values still count from the given one.", "the_layer_alone_in_rev-vdW-DF2": {"copies_by_their_bonds": {"C to 1 Ru": 9, "C to 3 Ru": 3}}, "search": "The learned potential PET-MAD began 18 scans and 40 guesses with the bonds half made, tried tops in 96 further arrangements of the spectators, and refined the lowest. DFT tried 3 of its lowest paths, and a lower one may exist. Moves between sites, of the spectators too, are taken to be faster than the step.", "known_errors": ["Against 15 barriers of small molecules on Ru, Rh, Ir and NiAl, derived from measurements (three are those of functionals that match molecular beams, one of them RPBE), the mean absolute error was 0.41 eV (46% of the mean size) in rev-vdW-DF2, 0.50 (55%) in r²SCAN+rVV10, 0.35 (39%) in optB88-vdW and 0.16 (18%) in RPBE. On average rev-vdW-DF2 put the 7 from the gas 0.56 eV (77%) too low, the 5 splittings on the surface 0.29 eV (31%) too low and the 3 recombinations 0.28 eV (22%) too high. In rev-vdW-DF2, 29 differences between them of over 0.2 eV (0.87 on average) were 58% off, and 86% had the right sign. So rev-vdW-DF2 missed our pass mark (0.2 eV and 25%, with differences under 50% off and 85% right in sign). RPBE met it. Trends between faces are barely tested. No measured case had a halogen, a precursor or a large ligand, or was on Mo or a silicide.", "In all 26 whole reactions that were checked against tabulated enthalpies (of metal halides, carbonyls and RuO₄), all four methods put the way from the gaseous precursor to the film too far uphill, by a mean 1.6 to 1.9 eV a molecule (47% to 57% of the mean size). Their spread doesn't show this error, and how it's shared among the steps is unknown.", "That check is of clean faces. Among spectators only two values were checked, water's binding among O on Ru and CO's barrier to burning among O on Rh (with 0.44 of a layer, against the measured 0.5), and the mean absolute error was 0.18 eV (20% of the mean size) in rev-vdW-DF2, 0.33 (37%) in r²SCAN+rVV10, 0.18 (21%) in optB88-vdW and 0.27 (30%) in RPBE. These are too few for a pass.", "A lower arrangement may exist. A fragment that is no step's reactant has seldom had such a start.", "Of 161 random states and tops on covered faces, a search twice as long from another seed found one lower by over 0.1 eV for 29 (18%), by 1.12 eV at most, and only a higher one for 25. It found one for 1 of the 2 that had none.", "In 14 random cases with no spin in the narrower cells, VASP's r²SCAN+rVV10 gave the saddles' heights over their two ends within 0.008 eV of this program's on average (1.0% of their mean size), and 0.04 eV at worst."], "outcome": "The top is a saddle that was converged on DFT's forces, with a negative curvature along its mode. DFT relaxations from its two sides gave the structures before and after it. Those could stop at 0.05 eV/Å, so either may be a shelf and no true minimum.", "top_above_the_reactants_eV": {"covered": {"rev-vdW-DF2": 0.47, "r²SCAN+rVV10": 0.46, "optB88-vdW": 0.64, "RPBE": 0.88, "range": "0.42 eV, 69% of their mean size (0.18 eV without RPBE)"}, "clean": {"rev-vdW-DF2": 0.39, "r²SCAN+rVV10": 0.37, "optB88-vdW": 0.52, "RPBE": 0.7}}, "top_above_the_free_molecule_eV": {"covered": {"rev-vdW-DF2": -1.45, "r²SCAN+rVV10": -1.77, "optB88-vdW": -1.2, "RPBE": 2.44, "range": "4.21 eV, 245% of their mean size (0.57 eV without RPBE)", "signs": "differ, but only by RPBE's"}, "clean": {"rev-vdW-DF2": -1.06, "r²SCAN+rVV10": -1.46, "optB88-vdW": -0.93, "RPBE": 1.27}}, "rise_of_the_top_from_the_clean_face_eV": {"rev-vdW-DF2": -0.39, "r²SCAN+rVV10": -0.3, "optB88-vdW": -0.27, "RPBE": 1.17, "range": "1.56 eV, 293% of their mean size (0.12 eV without RPBE)", "signs": "differ, but only by RPBE's"}, "rates": {"about": "By transition-state theory, at kT/h over the highest in free energy of the top and the two sides, with no tunnelling, diffusion or count of equivalent paths. Where two fragments meet, a constant is per site, and is to be multiplied by both coverages. The adsorbate's atoms vibrate harmonically on a rigid slab, with imaginary modes and those under 50 cm⁻¹ raised to that, which understates the entropy of what is loosely bound. They leave out the layer's own vibrations and the entropy of its arrangements. The products apart have no energy here, so no rise to them is counted.", "°C": [200, 300, 400], "forward": {"rev-vdW-DF2_zero_point_change_to_the_top_eV": -0.13, "rev-vdW-DF2_prefactor_over_the_top_at_300_°C_per_s": "5.0e+12", "log10_rate_constant_per_s": {"rev-vdW-DF2": [9.1, 9.8, 10.3], "r²SCAN+rVV10": [9.2, 9.9, 10.3], "optB88-vdW": [7.2, 8.2, 8.9], "RPBE": [4.7, 6.1, 7.2], "range": [4.5, 3.8, 3.1], "range_without_RPBE": [2.0, 1.7, 1.4]}}, "from_the_gas": {"about": "Of an ideal gas that is trapped at every collision, and then either leaves or takes this step, on 15 sites a nm². It assumes a free way to where the path begins, which may be a ready hole in the layer, so the real chance may be orders of magnitude lower.", "collisions_per_site_and_s_at_10_Pa": [4800.0, 4300.0, 4000.0], "log10_chance_per_collision_if_the_way_in_is_free": {"rev-vdW-DF2": [0.0, 0.0, 0.0], "r²SCAN+rVV10": [0.0, 0.0, 0.0], "optB88-vdW": [0.0, 0.0, 0.0], "RPBE": [-30.5, -26.1, -22.9], "range": [30.5, 26.1, 22.9], "range_without_RPBE": [0.0, 0.0, 0.0]}}}, "in_rev-vdW-DF2": {"apart": {"Ru(EtCp)2*": "C to 1 Ru (×3)", "H*": "H to 3 Ru"}, "along_the_path": {"before": {"eV_against_the_top_on_the_structures_mesh": -0.34, "parting_C22–H24_Å": 1.14, "bonded": "C to 1 Ru (×3)"}, "top": {"eV_against_the_top_on_the_structures_mesh": 0.0, "parting_C22–H24_Å": 1.52, "bonded": "C to 1 Ru (×4); H to 1 Ru"}, "after": {"eV_against_the_top_on_the_structures_mesh": -0.42, "parting_C22–H24_Å": 2.3, "bonded": "C to 1 Ru (×4); H to 3 Ru"}}, "at_the_top": {"bonds_to_the_slab_Å": {"C22–Ru(s)": [2.39], "H24–Ru(s)": [1.71], "C26–Ru(s)": [2.29], "C30–Ru(s)": [2.42], "C32–Ru(s)": [2.3]}, "own_bonds_Å": {"C2–C6": 1.53, "Ru1–C9": 2.19, "C6–C9": 1.5, "Ru1–C10": 2.18, "C9–C10": 1.44, "Ru1–C12": 2.18, "C10–C12": 1.43, "Ru1–C14": 2.17, "C12–C14": 1.43, "Ru1–C16": 2.16, "C9–C16": 1.44, "C14–C16": 1.43, "C18–C22": 1.51, "Ru1–C25": 2.26, "C22–C25": 1.47, "Ru1–C26": 2.23, "C25–C26": 1.47, "Ru1–C28": 2.19, "C26–C28": 1.47, "Ru1–C30": 2.2, "C28–C30": 1.46, "Ru1–C32": 2.24, "C25–C32": 1.48, "C30–C32": 1.48}, "bader_charge_e": 0.3, "bader_charges_e": {"Ru1": 0.65, "C2": 0.04, "C6": 0.07, "C9": -0.07, "C10": -0.1, "C12": -0.1, "C14": -0.09, "C16": -0.1, "C18": 0.03, "C22": -0.08, "C25": -0.12, "C26": -0.23, "C28": -0.19, "C30": -0.22, "C32": -0.24}, "work_function_eV": {"the_layer_alone": 6.45, "with_it": 5.07}, "wavenumbers_cm-1": "862i 33 40 47 80 82 97 101 111 150 157 165 192 208 218 230 278 298 340 366 375 391 418 423 433 457 482 503 560 573 590 612 614 759 767 777 803 809 813 825 844 865 868 880 890 896 941 953 969 969 1004 1010 1016 1031 1037 1042 1047 1064 1108 1149 1188 1193 1216 1235 1246 1274 1286 1298 1329 1345 1356 1362 1371 1375 1382 1421 1426 1434 1447 1451 1457 1711 2915 2945 2951 2957 2960 3007 3019 3035 3043 3096 3100 3121 3123 3133 3141 3147 3150", "to_the_nearest_spectators_Å": ["H27–O(l) 2.08", "H29–O(l) 2.10", "H31–O(l) 2.11"], "structure_Å": "Ru1 0.00 0.00 4.02; C2 -2.89 2.28 5.61; H3 -3.15 1.69 4.72; H4 -3.40 3.24 5.51; H5 -3.30 1.76 6.49; C6 -1.38 2.48 5.72; H7 -1.01 3.12 4.91; H8 -1.15 3.02 6.65; C9 -0.59 1.20 5.75; C10 -1.11 -0.13 5.89; H11 -2.16 -0.40 5.94; C12 -0.01 -1.05 5.92; H13 -0.08 -2.13 6.03; C14 1.20 -0.30 5.79; H15 2.21 -0.70 5.76; C16 0.84 1.09 5.68; H17 1.53 1.92 5.54; C18 0.72 -3.54 3.09; H19 0.51 -4.61 3.09; H20 1.73 -3.39 2.67; H21 0.74 -3.19 4.14; C22 -0.34 -2.77 2.33; H23 -1.35 -2.95 2.74; H24 -0.79 -3.77 1.28; C25 -0.16 -1.32 2.19; C26 1.12 -0.59 2.18; H27 2.08 -1.03 2.46; C28 0.84 0.85 2.18; H29 1.57 1.62 2.40; C30 -0.61 1.04 2.17; H31 -1.13 1.95 2.44; C32 -1.23 -0.30 2.17; H33 -2.26 -0.51 2.47; Ru(s) -0.08 -2.94 -0.04; Ru(s) 1.30 -0.57 -0.11; Ru(s) -0.07 1.72 -0.08; Ru(s) -1.43 -0.56 -0.11; O(l) 3.92 -1.99 2.54; O(l) 2.67 3.38 2.66; O(l) -2.77 3.27 2.62"}}, "notes": ["In RPBE the reactant lies above the free molecule at this structure, so barriers and rates from that state mean little there."], "doubts": ["The barrier to getting through the layer from the gas has no estimate here, and may be what limits this step."], "run_times": ["a search for a fragment's layers with the learned potential PET-MAD (162 atoms): 6,387 s on 16 vCPUs (Intel Xeon).", "anneals by molecular dynamics, and relaxations with a learned potential, and not DFT (124 atoms): 108 s on one shared H100.", "relaxations with a learned potential, and not DFT (124 atoms): 2 s on one shared H100.", "rev-vdW-DF2 relaxation of a slab in our DFT code, 4 runs (124 atoms): 232 to 694 s each on 16 vCPUs (AMD EPYC).", "rev-vdW-DF2 single point on a slab in our DFT code, with a search for lower electronic states, 3 runs (124 atoms): 91 to 3,045 s each on 16 vCPUs (AMD EPYC, Intel Xeon).", "a search for a fragment's poses with the learned potential PET-MAD (133 atoms): 593 s on 16 vCPUs (AMD EPYC).", "a search for a step's saddles with the learned potential PET-MAD, 2 runs (133 to 157 atoms): 1,042 to 1,895 s each on 16 vCPUs (AMD EPYC).", "a search for a fragment's poses among spectators with the learned potential PET-MAD (157 atoms): 829 s on 16 vCPUs (AMD EPYC).", "rev-vdW-DF2 search for a saddle and its ends in our DFT code, with the learned potential PET-MAD choosing the steps (157 atoms): 3,454 s on 16 vCPUs (AMD EPYC).", "r²SCAN+rVV10 single point on a slab in our DFT code, with a search for lower electronic states, 2 runs (124 to 157 atoms): 1,275 to 2,332 s each on 16 vCPUs (Intel Xeon).", "optB88-vdW single point on a slab in our DFT code, with a search for lower electronic states, 2 runs (124 to 157 atoms): 165 to 215 s each on 16 vCPUs (AMD EPYC, Intel Xeon).", "RPBE single point on a slab in our DFT code, with a search for lower electronic states, 2 runs (124 to 157 atoms): 228 to 446 s each on 16 vCPUs (Intel Xeon).", "a run of our DFT code that needed more memory (157 atoms): 458 s on 16 vCPUs (Intel Xeon).", "rev-vdW-DF2 single point on a slab in our DFT code, with a search for lower electronic states (157 atoms): 513 s on 32 vCPUs (AMD EPYC).", "rev-vdW-DF2 force constants of an adsorbate by finite differences in our DFT code, 6 runs (157 atoms): 1,247 to 5,414 s each on 16 vCPUs (AMD EPYC, Intel Xeon)."]}